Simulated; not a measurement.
{"formula": "Rh2MnSn", "space_group": "Fm-3m", "property": "relaxed structure and ground state", "method": {"name": "LAK", "program": "VASP 6.6.1", "in_general": "The crystal is relaxed with density functional theory in VASP, a plane-wave PAW code, using LAK, a meta-GGA functional, with spin. DFT starts from a learned potential's guess (PET-MAD or PET-OMat) where that lies near the starting structure, and from the starting structure too where the guess goes far. A few collinear magnetic orders are tried wherever a moment survives, and the relaxation keeps the starting symmetry unless such an order lowers it. All this is at 0 K, for perfectly ordered crystals, without zero-point energy, spin–orbit coupling, a Hubbard U or long-range dispersion forces. VASP gives the energies, forces and stresses, and our own optimiser moves the atoms and the cell, with the stress corrected for the finite cutoff."}, "values": {"volume_Å3_per_atom": 16.1, "density_g_per_cm3": 9.79, "formation_energy_eV_per_atom": -0.604, "band_gap_eV": 0.0, "magnetic_order": "ferromagnetic", "net_spin_moment_μB_per_formula_unit": 5.08, "largest_atomic_spin_moment_μB": 4.08}, "structure": {"cell": {"a": 6.362}, "sites": [["Rh", "8c", 0.25, 0.25, 0.25], ["Mn", "4a", 0, 0, 0], ["Sn", "4b", 0.5, 0.5, 0.5]], "relaxed_in": "LAK", "starting_structure": "a measured one from the Crystallography Open Database", "before_relaxation": {"space_group": "Fm-3m", "cell": {"a": 6.242}, "sites": [["Rh", "8c", 0.25, 0.25, 0.25], ["Mn", "4a", 0, 0, 0], ["Sn", "4b", 0.5, 0.5, 0.5]]}}, "measured": ["Measured at an unlisted temperature: a = 6.242 Å (Suits, Solid State Communications 18, 423, 1976; COD 1539535). The relaxed volume is 5.9% larger."], "notes_on_the_results": {"notes": ["Relaxed Rh₂MnSn: space group Fm-3m, 4 atoms in the primitive cell, 16.10 Å³ per atom, 9.79 g/cm³", "Neighbours: Rh has 4 Sn at 2.75 Å, 4 Mn at 2.75 Å and 6 Rh at 3.18 Å. Mn has 8 Rh at 2.75 Å and 6 Sn at 3.18 Å. Sn has 8 Rh at 2.75 Å and 6 Mn at 3.18 Å.", "Formation energy: −0.604 eV per atom, from fcc Rh (space group Fm-3m), antiferromagnetic δ-Mn (space group Im-3m, not its usual form) and grey Sn (space group Fd-3m).", "Magnetism: ferromagnetic, with a net moment of 5.08 μB per formula unit (μ₀M = 0.920 T). The moments within atomic spheres, whose radii are about 0.4 of each atom's shortest bond and so grow with it, are Rh 0.61, Mn 4.08 μB.", "This is the lowest state found from six collinear starts. On the structure relaxed from parallel spins, rougher runs with fewer k-points give the states these energies in meV per Mn, by the share of Mn–Mn pairs that are opposed: parallel, 0; 1/4 at 4.50 Å and half at 6.36 Å, +139; half at 4.50 Å and all at 6.36 Å, +196; 2/3 at 4.50 Å and 1/3 at 6.36 Å, +211. The list leaves out further states, from +212 up.", "Band gap (LAK): none, so it is a metal. The density of states at the Fermi level, averaged over about 0.1 eV, is 0.26 per eV per atom. Its spin polarisation is 72%, in favour of the majority spin."]}, "run_times": {"this_calculation": ["VASP, LAK single point, 7 runs (spin-polarised, light settings): from 1.7 min (4 atoms, 4×4×4 k-mesh) to 16 min (8 atoms, 256 k-points) on 4 vCPUs, summing to 33 min.", "VASP, LAK single point, 3 runs (spin-polarised): from 9.3 min (8 atoms, 392 k-points) to 18 min (16 atoms, 128 k-points, light settings) on 16 vCPUs, summing to 41 min.", "The learned potential PET-OMat, finite-difference Hessian to precondition DFT's relaxation, 2 runs (4 atoms): 11 to 25 s each on 4 vCPUs (AMD EPYC).", "VASP, LAK relaxation (4 atoms, 7×7×7 k-mesh, spin-polarised, 4 steps): 9.4 min on 4 vCPUs (AMD EPYC).", "VASP, LAK relaxation (4 atoms, 12×12×12 k-mesh, spin-polarised, 3 steps): 7.2 min on 16 vCPUs (Intel Xeon).", "VASP, LAK single point with band energies (4 atoms, 12×12×12 k-mesh, bands at 72 k-points, spin-polarised): 3.8 min on 16 vCPUs (Intel Xeon).", "Together these used 17 vCPU-hours."]}}